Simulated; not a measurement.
{"formula": "Mg2ScPaN4", "space_group": "P2/m", "property": "relaxed structure and formation energy", "method": {"name": "r²SCAN", "program": "dft", "known_error": "On compounds of Pa to Cm in our tests, with or without rVV10, it missed over 50 measured formation enthalpies by 0.07 to 0.08 eV per atom and 147 volumes by 2.2% on average. Its competing phases and elements may have used any of our builds. Put on one zero, their energies agreed within 0.13 meV per atom in nine of ten, but about one magnetic run in fifty ended in another state."}, "notes": ["A learned potential took the relaxation's first steps, and DFT finished it. No distortion of lower symmetry was looked for, except any that an order of spins or orbitals brings, so the crystal may be unstable against one.", "The values with spin–orbit coupling rest on a further run, with no atom moved. All the others leave it out. With Pa to Cm we haven't tested the coupling's effect on the formation energy against measurement, and it can differ much between functionals and between programs.", "The hull is built from a list of measured and predicted phases of these elements, in the same method. Most of those were relaxed by a learned potential and then loosely by DFT, which in a few left the potential's cell as it was.", "In our tests the cohesive energies of 22 transition metals missed by 0.4 eV per atom on average, and a compound carries its elements' errors in proportion.", "In our tests the cohesive energies of Th to Cm missed by up to 1 eV per atom.", "A label such as Mg1 counts that element's sites, in the structure's order.", "Our list of phases has no other structure of this formula, so none was compared.", "Few compounds of Pa have been made, so a missing competing phase is likelier than usual.", "Protactinium has no stable isotope, so this crystal is radioactive.", "The gap in r²SCAN is typically 20 to 30% too narrow, by our tests.", "With spin–orbit coupling a gap in r²SCAN is usually too narrow, so it needn't be nearer the real one than the gap without."], "values": {"formation_energy_eV_per_atom": -1.557, "energy_above_hull_meV_per_atom": 56, "cohesive_energy_eV_per_atom": 5.68, "band_gap_eV": 1.64, "gap_is_direct": false, "least_direct_gap_eV": 2.17, "density_g_per_cm3": 6.41, "volume_Å3_per_atom": 12.33, "magnetic_order": "none", "formation_energy_with_spin_orbit_eV_per_atom": -1.571, "band_gap_with_spin_orbit_eV": 1.41, "least_direct_gap_with_spin_orbit_eV": 2.11, "dimensions_of_bonding": 3, "is_polar": false, "nearest_neighbours_Å": {"Pa–N": 2.22, "Sc–N": 2.23, "Mg–N": 2.29}, "neighbours": {"Mg1": "6 N (2 at 2.30 and 4 at 2.36 Å) [MgN₆ octahedron]", "Mg2": "6 N (2 at 2.29 and 4 at 2.37 Å) [MgN₆ octahedron]", "Sc": "6 N (2 at 2.23 and 4 at 2.30 Å), 6 Mg (4 at 3.21 and 2 at 3.24 Å), 4 Pa at 3.30 Å and 2 Sc at 3.37 Å [ScN₆ octahedron, angles 86 to 94°]", "Pa": "6 N (2 at 2.22 and 4 at 2.32 Å), 6 Mg (4 at 3.21 and 2 at 3.24 Å), 4 Sc at 3.30 Å and 2 Pa at 3.37 Å [PaN₆ octahedron, angles 87 to 93°]", "N1": "1 Pa at 2.22 Å, 2 Sc at 2.30 Å and 3 Mg (1 at 2.30 and 2 at 2.37 Å)", "N2": "1 Sc at 2.23 Å, 3 Mg (1 at 2.29 and 2 at 2.36 Å) and 2 Pa at 2.32 Å"}, "shortest_distances_of_other_pairs_Å": {"Mg–Mg": 3.3}, "lowest_mixture_of_other_formulas": [{"formula": "Mg2PaN3", "space_group": "Immm", "share_of_atoms": 0.75, "formation_energy_eV_per_atom": -1.424, "structure_is_by_analogy": true}, {"formula": "ScN", "space_group": "Fm-3m", "share_of_atoms": 0.25, "formation_energy_eV_per_atom": -2.18, "structure_is_from": "the Materials Project"}], "energy_above_that_mixture_meV_per_atom": 56}, "structure": {"cell": {"a": 5.464, "b": 3.368, "c": 5.665, "beta": 108.82}, "sites": [["Mg", "1a", 0, 0, 0], ["Mg", "1f", 0, 0.5, 0.5], ["Sc", "1e", 0.5, 0.5, 0], ["Pa", "1g", 0.5, 0, 0.5], ["N", "2m", 0.2631, 0, 0.754], ["N", "2n", 0.2584, 0.5, 0.2514]], "relaxed_in": "r²SCAN", "before_relaxation": {"source": "a calculated one from the Alexandria database", "space_group": "P2/m", "cell": {"a": 5.486, "b": 3.388, "c": 5.698, "beta": 108.88}, "sites": [["Mg", "1a", 0, 0, 0], ["Mg", "1f", 0, 0.5, 0.5], ["Sc", "1e", 0.5, 0.5, 0], ["Pa", "1g", 0.5, 0, 0.5], ["N", "2m", 0.2636, 0, 0.754], ["N", "2n", 0.26, 0.5, 0.2525]]}}, "notes_on_the_results": {"notes": ["Through its 6 N, Mg1 shares edges with 6 Mg, 4 Sc and 2 Pa, and corners with 6 Pa. Through its 6 N, Mg2 shares edges with 6 Mg, 2 Sc and 4 Pa, and corners with 6 Sc. Through its 6 N, Sc shares edges with 6 Mg, 2 Sc and 4 Pa, and corners with 6 Mg. Through its 6 N, Pa shares edges with 6 Mg, 4 Sc and 2 Pa, and corners with 6 Mg.", "The formation energy is relative to hcp Mg, hcp Sc (ferromagnetic in r²SCAN, unlike the real metal; the moments lower that metal by about 40 meV per Sc atom), tetragonal Pa and N₂ molecules.", "No moments survive from a start with parallel spins.", "The band gap is indirect, from the zone-boundary point k = (0, 0.5, 0.5) to the zone-boundary point k = (0.5, 0, −0.5). The least direct gap lies at a point near k = (0.3, 0, −0.45). Here k is in the reciprocal axes of the conventional cell."]}, "run_times": {"relaxation_and_ground_state": ["The learned potential PET-MAD, first guess at the structure, which DFT may not use (8 atoms): 12 s on 4 vCPUs (Intel Xeon).", "r²SCAN single point, 3 runs (8 atoms): from 4 s (54 k-points) to 16 s (378 k-points) on 4 vCPUs (Intel Xeon), summing to 31 s.", "r²SCAN relaxation (8 atoms, 96 k-points, 7 steps): 16 s on 4 vCPUs (Intel Xeon).", "r²SCAN single point with band energies, 2 runs (8 atoms, 96 k-points): 9 s (bands at 43 k-points) and 13 s (bands at 183 k-points) on 4 vCPUs (Intel Xeon).", "r²SCAN+SOC single point with band energies (8 atoms, 54 k-points, bands at 14 k-points): 8 s on 4 vCPUs (Intel Xeon).", "r²SCAN+SOC single point with band energies (8 atoms, 54 k-points, with a search for the band edges over many further k-points): 7 s on 16 vCPUs (Intel Xeon).", "Together these used 7.8 vCPU-minutes."]}}